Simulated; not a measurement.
{"formula": "YAuSn", "space_group": "P6_3mc", "property": "phonon spectrum", "method": {"name": "harmonic phonons by finite displacements in r²SCAN", "program": "The DFT code for the forces and phonopy 4.13 for the interpolation, with our own scripts for the force constants and sums", "known_error": "In our tests on crystals that r²SCAN makes metals without moments, the entropy at 298 K was typically 2% from the measured one and at worst 13% too low (13 crystals), the highest optical frequency at Γ, without any longitudinal shift, typically 4% and at worst 14% (14), and the zone's boundary wasn't tested."}, "notes": ["The force constants are from frozen waves at 8 distinct wavevectors, on a superlattice that is at least 14 Å across.", "The electrons are smeared by 0.15 eV, which weakens any anomaly that comes from the Fermi surface.", "The sums over the modes are given whether or not the crystal survives to each temperature, and leave out anharmonicity, thermal expansion and the electrons' part.", "The k-points can move a metal's low modes far: in our tests a denser mesh raised one by half in one metal, and made a large imaginary one real in another.", "An instability that the Fermi surface causes between the calculated wavevectors could be missed, as could a weak one to a uniform strain.", "The Debye temperature is that of a Debye spectrum with the same mean frequency, and can lie far from the usual one, which rests on the sound waves.", "The dispersion's lines are in the reciprocal axes of the conventional cell, and run from Γ up to the wave that doubles the primitive cell. A point with * is interpolated, which is least sure for the lowest branches, and can make a real mode imaginary.", "The values leave out spin–orbit coupling.", "The remaining notes are on the crystal's structure and ground state.", "A real form can lie above another if it is made at high pressure or temperature. DFT can also misrank two forms, as r²SCAN puts rutile above anatase, and hcp Co above bcc."], "values": {"has_imaginary_modes": false, "highest_frequency_cm-1": 184, "optical_frequencies_at_gamma_cm-1": [63, 63, 71, 92, 126, 126, 129, 130, 130, 137, 164, 164, 166, 166, 182], "frequencies_at_zone_boundary_cm-1": {"A": [47, 47, 47, 47, 60, 60, 113, 113, 128, 128, 128, 128, 156, 156, 165, 165, 165, 165], "M": [47, 49, 60, 66, 78, 78, 87, 105, 114, 116, 130, 143, 152, 155, 167, 171, 182, 184], "L": [53, 53, 57, 57, 78, 78, 106, 106, 120, 120, 121, 121, 162, 162, 174, 174, 177, 177]}, "dispersion_cm-1": {"(ζ, 0, 0)": {"ζ = 0": [0, 0, 0, 63, 63, 71, 92, 126, 126, 129, 129, 129, 137, 164, 164, 166, 166, 182], "ζ = 1/8*": [20, 24, 40, 65, 66, 70, 93, 112, 120, 125, 135, 138, 144, 159, 160, 170, 171, 180], "ζ = 1/4*": [35, 41, 63, 67, 68, 73, 95, 105, 113, 119, 139, 140, 147, 157, 160, 171, 177, 179], "ζ = 3/8*": [44, 48, 60, 67, 73, 78, 93, 107, 108, 119, 132, 142, 149, 156, 167, 170, 181, 182], "ζ = 1/2": [47, 49, 60, 66, 78, 78, 87, 105, 114, 116, 130, 143, 152, 155, 167, 171, 182, 184]}, "(ζ, ζ, 0)": {"ζ = 0": [0, 0, 0, 63, 63, 71, 92, 126, 126, 129, 129, 129, 137, 164, 164, 166, 166, 182], "ζ = 1/6": [43, 45, 63, 63, 71, 74, 97, 100, 120, 121, 127, 142, 149, 156, 161, 173, 178, 179], "ζ = 1/4*": [52, 57, 58, 61, 73, 78, 99, 103, 113, 119, 130, 132, 154, 160, 167, 176, 180, 181], "ζ = 1/3": [54, 55, 55, 74, 74, 74, 99, 99, 120, 123, 123, 124, 161, 165, 165, 179, 179, 180], "ζ = 1/2": [47, 49, 60, 66, 78, 78, 87, 105, 114, 116, 130, 143, 152, 155, 167, 171, 182, 184]}, "(0, 0, ζ)": {"ζ = 0": [0, 0, 0, 63, 63, 71, 92, 126, 126, 129, 129, 129, 137, 164, 164, 166, 166, 182], "ζ = 1/8*": [13, 13, 19, 62, 62, 70, 94, 126, 126, 128, 129, 129, 138, 164, 164, 166, 166, 180], "ζ = 1/4*": [26, 26, 36, 59, 59, 69, 99, 124, 126, 126, 129, 129, 141, 164, 164, 166, 166, 174], "ζ = 3/8*": [37, 37, 50, 54, 54, 66, 106, 119, 127, 127, 128, 128, 147, 165, 165, 165, 165, 165], "ζ = 1/2": [47, 47, 47, 47, 60, 60, 113, 113, 128, 128, 128, 128, 156, 156, 165, 165, 165, 165]}}, "density_of_states": {"bin_width_cm-1": 10, "percent_of_modes": [0, 0, 0, 1, 5, 9, 8, 9, 0, 5, 6, 7, 8, 6, 3, 8, 8, 12, 3]}, "mean_frequency_cm-1": 115, "mean_frequency_by_element_cm-1": {"Y": 137, "Au": 78, "Sn": 130}, "debye_temperature_of_the_mean_frequency_K": 221, "widest_gap_cm-1": 7, "branch_groups": [{"branches": 6, "range_cm-1": [0, 80], "kinetic_energy_percent": {"Au": 76, "Sn": 14}}, {"branches": 12, "range_cm-1": [87, 184], "kinetic_energy_percent": {"Y": 45, "Sn": 43, "Au": 12}}], "zero_point_energy_meV_per_atom": 21.4, "vibrational_free_energy_meV_per_atom": {"50 K": 20, "100 K": 14, "200 K": -13, "298 K": -51, "600 K": -214, "1000 K": -489}, "vibrational_entropy_J_per_K_mol_atoms": {"50 K": 6.7, "100 K": 17.7, "200 K": 32.8, "298 K": 42.3, "600 K": 59.5, "1000 K": 72.2}, "isochoric_heat_capacity_J_per_K_mol_atoms": {"50 K": 11.6, "100 K": 19.6, "200 K": 23.4, "298 K": 24.2, "600 K": 24.8, "1000 K": 24.9}, "isochoric_specific_heat_at_298_K_J_per_g_K": 0.18, "mean_on_site_force_constant_N_per_m": {"Y": 106, "Au": 86, "Sn": 128}, "rms_displacement_along_one_axis_at_298_K_Å": {"Y": 0.084, "Au": 0.097, "Sn": 0.081}, "rms_displacement_along_one_axis_at_0_K_Å": {"Y": 0.04, "Au": 0.036, "Sn": 0.036}, "rms_displacement_by_axis_at_298_K_Å": {"Y": {"c": 0.083, "perpendicular to c": 0.085}, "Au": {"c": 0.109, "perpendicular to c": 0.09}, "Sn": {"c": 0.083, "perpendicular to c": 0.08}}}, "structure": {"cell": {"a": 4.669, "c": 7.481}, "sites": [["Y", "2a", 0, 0, 0], ["Au", "2b", "1/3", "2/3", 0.1712], ["Sn", "2b", "1/3", "2/3", 0.775]], "relaxed_in": "r²SCAN", "starting_structure": "a measured one from the Crystallography Open Database"}, "ground_state": {"method": "r²SCAN", "program": "dft", "energy_above_hull_meV_per_atom": 51, "magnetic_order": "none"}, "notes_on_the_results": {"notes": ["The zone's boundary is listed only where a wave doubles the cell. The softest mode there has 61% of its kinetic energy on Au, 23% on Sn and 16% on Y, and moves the atoms mostly perpendicular to c. Au moves furthest.", "The remaining notes are on the crystal's structure and ground state.", "The crystal lies 51 meV per atom above another structure of this formula, one built by analogy with a form of HoAuSn, in space group F-43m."]}, "run_times": {"this_property": ["r²SCAN single point (6 atoms, 864 k-points): 24 s on 4 vCPUs (AMD EPYC).", "r²SCAN single point, 37 runs: from 20 s (6 atoms, 864 k-points) to 3.1 min (36 atoms, 144 k-points) on 16 vCPUs (AMD EPYC), summing to 50 min.", "phonopy, phonon spectrum and thermal properties from given force constants (6 atoms): 1 s on 4 vCPUs (Intel Xeon).", "phonopy, phonon density of states from given force constants (6 atoms): 1 s on 4 vCPUs (Intel Xeon).", "phonopy, phonon dispersion from given force constants (6 atoms): 1 s on 4 vCPUs (Intel Xeon).", "Together these used 13 vCPU-hours."]}}